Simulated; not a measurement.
{"formula": "CaGeO3", "space_group": "Pnma", "property": "surface energy and band edges", "of": {"face": "(1 0 0)", "termination": "2 O, with Ca at 0.95 Å beneath it as cut"}, "method": {"name": "r²SCAN on a slab, with HSE06 for the band edges that are marked so", "program": "dft", "known_error": "In our tests on ten faces, ionisation energies were on average 0.4 eV off in HSE06 and 0.8 in r²SCAN, and up to 1.1 and 1.7 too low (MgO), and seven faces' affinities 0.3 and 0.4 eV off on average, and up to 0.9 and 1.2; the surface energy is untested."}, "notes": ["The band edges are the crystal's own, and leave out the face's states in the gap.", "The cut breaks 20.4 Ca–O (2.43 to 2.92 Å) and 10.2 Ge–O (1.90 Å) bonds per nm², for the two new faces together.", "The slab is bare and stoichiometric. A learned potential (PET-OMat) chose its cut and starting positions, from which r²SCAN relaxed it, with its middle held. A reconstruction may have been missed.", "The remaining notes are on the crystal's structure and ground state.", "A real form can lie above another if it is made at high pressure or temperature. DFT can also misrank two forms, as r²SCAN puts rutile above anatase, and hcp Co above bcc.", "The gap in r²SCAN is typically 20 to 30% too narrow, by our tests."], "caution": "Some of these results are doubtful; see the notes after them.", "values": {"surface_energy_J_per_m2": 1.37, "ionisation_energy_eV": 7.17, "electron_affinity_eV": 4.29, "ionisation_energy_hse06_eV": 7.96, "electron_affinity_hse06_eV": 4.07, "gap_at_face_eV": 2.4, "filled_surface_states_above_valence_top_eV": 0.48, "tensile_surface_stress_averaged_over_directions_N_per_m": 1.0, "outer_atoms_move_out_from_slab_middle_A": {"O": -0.1}}, "structure": {"cell": {"a": 5.285, "b": 7.449, "c": 5.261}, "sites": [["Ca", "4c", 0.035, 0.25, 0.493], ["Ge", "4a", 0, 0, 0], ["O", "4c", 0.4882, 0.25, 0.5676], ["O", "8d", 0.2145, 0.5351, 0.7136]], "relaxed_in": "r²SCAN", "starting_structure": "a calculated one from the Materials Project", "slab": {"atoms": 60, "thickness_A": 15.9, "surface_cell": {"a": 5.26, "b": 7.45, "gamma": 90.0}}}, "ground_state": {"method": "r²SCAN", "program": "dft", "energy_above_hull_meV_per_atom": 65, "magnetic_order": "none"}, "notes_on_the_results": {"notes": ["The surface stress isn't converged with thickness: a thinner slab gives 0.7 N/m.", "The remaining notes are on the crystal's structure and ground state.", "The crystal lies 65 meV per atom above another structure of this formula, one from the Materials Project in space group I4_1/a."]}, "run_times": {"this_property": ["The learned potential PET-OMat, first guess at the structure, which DFT may not use (20 atoms): 11 s on 4 vCPUs (Intel Xeon).", "The learned potential PET-OMat, screening and relaxations of candidate slabs, 3 runs (at most 128 atoms): from 78 s (1 face) to 10 min (12 faces) on 16 vCPUs, summing to 14 min.", "r²SCAN relaxation in a fixed cell (80 atoms, 8 k-points, cell with vacuum, 6 steps): 71 s on 16 vCPUs (Intel Xeon 6975P-C).", "r²SCAN single point, 2 runs: 15 s (20 atoms, 64 k-points) and 87 s (80 atoms, 8 k-points, cell with vacuum) on 4 vCPUs.", "r²SCAN relaxation in a fixed cell, 5 runs (cell with vacuum): from 19 s (40 atoms, 12 k-points, 5 steps) to 93 s (120 atoms, 8 k-points, 7 steps) on 16 vCPUs (AMD EPYC), summing to 3.8 min.", "r²SCAN single point, 6 runs (cell with vacuum): from 16 s (40 atoms, 16 k-points) to 62 s (120 atoms, 8 k-points) on 16 vCPUs (AMD EPYC), summing to 2.9 min.", "r²SCAN single point, 5 runs: from 10 s (20 atoms, 60 k-points) to 42 s (40 atoms, 12 k-points, cell with vacuum) on 4 vCPUs (AMD EPYC), summing to 2.0 min.", "r²SCAN single point with band energies, 3 runs (cell with vacuum): from 54 s (60 atoms, 12 k-points, bands at 22 k-points) to 3.4 min (120 atoms, 8 k-points, bands at 18 k-points) on 16 vCPUs (AMD EPYC), summing to 5.3 min.", "r²SCAN single point with band energies, 2 runs (20 atoms, bands at 1 k-point): 10 s (32 k-points) and 11 s (54 k-points) on 4 vCPUs (AMD EPYC).", "HSE06 single point, 4 runs: from 16 s (20 atoms, 54 k-points) to 93 s (80 atoms, 3 k-points, cell with vacuum) on 16 vCPUs (AMD EPYC), summing to 3.3 min.", "Together these used 8.5 vCPU-hours.", "These runs were for 3 cuts of its faces together."]}}